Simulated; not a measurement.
{"formula": "Ag4BiF7", "space_group": "C2/m", "property": "effective masses", "method": {"name": "r²SCAN+rVV10 without spin–orbit coupling or phonons, as the bare bands' conductivity masses, averaged over each edge's carriers at 300 K", "program": "The DFT code and BoltzTraP2 26.3.1"}, "notes": ["A carrier's mass is the harmonic mean over directions.", "The distance to the next band is the least at one k-point, among the states within 0.1 eV of the edge.", "Spin–orbit coupling on its heavy atoms can change the masses markedly.", "Coordinates of k are in the reciprocal axes of the conventional cell.", "The remaining notes are on the crystal's structure and ground state.", "r²SCAN+rVV10 puts Cu's and Ag's filled d levels too high, so such a compound's gap is typically 1 to 2 eV too narrow, and can close."], "caution": "Some of these results are doubtful; see the notes after them.", "values": {"electron_mass_mₑ": 1.0, "electron_masses_by_direction_mₑ": {"along b": 0.51, "at 13° from a": 1.6, "at 13° from the normal to the ab plane": 2.5}, "electron_density_of_states_mass_mₑ": 1.3, "effective_density_of_conduction_states_at_300_K_per_cm3": 3.8e+19, "conduction_bottom_at": "Γ", "distance_to_the_next_conduction_band_eV": 1.09, "hole_mass_mₑ": 4.0, "hole_masses_by_direction_mₑ": {"at 14° from c": 2.5, "along b": 3.5, "at 14° from the normal to the bc plane": 17}, "hole_density_of_states_mass_mₑ": 7.0, "effective_density_of_valence_states_at_300_K_per_cm3": 4.6e+20, "valence_top_at": "near k = (1.08, 0.31, −0.47)", "distance_to_the_next_valence_band_eV": 0.0}, "structure": {"cell": {"a": 15.669, "b": 4.375, "c": 5.393, "beta": 99.38}, "sites": [["Ag", "4i", 0.2777, 0, 0.7978], ["Ag", "4i", 0.4029, 0, 0.4409], ["Bi", "2a", 0, 0, 0], ["F", "2b", 0, 0.5, 0], ["F", "4i", 0.0744, 0, 0.3921], ["F", "4i", 0.1284, 0, 0.876], ["F", "4i", 0.2583, 0, 0.2937]], "relaxed_in": "r²SCAN+rVV10", "starting_structure": "a calculated one from the Alexandria database"}, "ground_state": {"method": "r²SCAN+rVV10", "program": "dft", "energy_above_hull_meV_per_atom": 152, "magnetic_order": "none"}, "notes_on_the_results": {"notes": ["HSE06 puts the valence top at zone-boundary point k = (0.5, 0.5, −0.5), so the holes' masses may differ from these.", "The gap of these bands, 1.31 eV, is well under HSE06's with spin–orbit coupling, 2.50, so their edges may be other states than the real ones, or have other shapes.", "The remaining notes are on the crystal's structure and ground state.", "The crystal's relaxation moved far from the starting structure.", "The crystal's strongest bonds, judged by their lengths, formed layers before its relaxation, and now form a three-dimensional network."], "on_the_method": {"known_error": "We have no test on bands as narrow as its holes', whose masses depend strongly on the functional, and whose real carriers often hop as small polarons."}}, "run_times": {"this_property": ["r²SCAN+rVV10 single point with band energies, 5 runs (12 atoms, 64 k-points): from 6 s (bands at 86 k-points) to 17 s (bands at 320 k-points) on 16 vCPUs (AMD EPYC), summing to 68 s.", "r²SCAN+rVV10 single point with band energies (12 atoms, 64 k-points, bands at 1 k-point): 9 s on 4 vCPUs (Intel Xeon).", "BoltzTraP2, band interpolation and Boltzmann transport (12 atoms, 4 bands, 608 irreducible k-points): 10 s on 4 vCPUs (AMD EPYC).", "Together these used 19 vCPU-minutes."]}}